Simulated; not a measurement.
{"formula": "Cs2BeTe2", "space_group": "Ibam", "property": "refractive index and optical absorption", "method": {"name": "r²SCAN+rVV10 by independent particles, moved to HSE06's gap, without excitons, local fields, phonons or spin–orbit coupling", "program": "dft", "known_error": "In our tests on 54 crystals with direct gaps over 1.2 eV, it missed the refractive index measured below the gap by 3% on average, while Abbe numbers were about a quarter too high, and absorption near the edge was often only half the measured."}, "notes": ["If p, d or f levels of Te form a band edge, spin–orbit coupling mixes them, which can shrink the spread between polarisations.", "The onsets share the error of HSE06's gap. In our tests on 150 semiconductors to which it gave 1 to 4 eV, HSE06 missed the measured gap by 0.3 eV on average, and was up to about 1 eV too narrow in ionic ones.", "Coordinates of k are in the reciprocal axes of the conventional cell.", "The remaining notes are on the crystal's structure and ground state.", "The gap in r²SCAN+rVV10 is typically 20 to 30% too narrow, by our tests."], "caution": "Some of these results are doubtful; see the notes after them.", "structure": {"cell": {"a": 7.704, "b": 14.941, "c": 6.798}, "sites": [["Cs", "8j", 0.169, 0.3541, 0], ["Be", "4a", 0, 0, 0.25], ["Te", "8j", 0.1644, 0.0919, 0]], "relaxed_in": "r²SCAN+rVV10", "starting_structure": "a calculated one, made by putting other elements into a structure from the Materials Project or the Crystallography Open Database and relaxing it with the learned potential PET-OMat"}, "values": {"refractive_index_at_long_wavelengths": 2.15, "electronic_permittivity": 4.62, "refractive_index_at_589_nm": 2.27, "refractive_index_at_589_nm_by_polarisation": {"along a": 2.22, "along b": 2.24, "along c": 2.34}, "birefringence_at_long_wavelengths": 0.097, "birefringence_at_589_nm": 0.121, "abbe_number": 13, "onset_of_direct_absorption_at_1_per_μm_eV": 3.4, "onset_above_band_gap_eV": 0.14, "onset_of_direct_absorption_at_10_per_μm_eV": 3.81, "direct_absorption_at_589_nm_per_μm": 0, "efficiency_of_an_ideal_solar_cell_0.5_μm_thick_by_direct_absorption_percent": 1.6}, "ground_state": {"method": "r²SCAN+rVV10", "program": "dft", "energy_above_hull_meV_per_atom": 0, "magnetic_order": "none"}, "notes_on_the_results": {"notes": ["Every transition is moved up by 0.54 eV, which makes the least direct gap 3.33 eV, as in HSE06. The band gap in HSE06 is 3.25 eV, and without phonons nothing is absorbed between the two.", "The transition across r²SCAN+rVV10's least direct gap, at the zone-boundary point k = (0, 1, 0), is allowed: its Kane energy 2|p|²/m is 1.34 eV, as a mean over polarisations (0.00 along a, 0.00 along b and 4.0 along c).", "Some polarisation reaches 1 per μm at 3.33 eV, and at 3.60 eV all of them do, a spread of 0.27 eV. By axis, it is first reached at 3.60 eV along a, 3.58 eV along b and 3.33 eV along c.", "Up to 10 eV, the mean ε₂, smoothed by 0.1 eV, has a peak of 8.1 at 5.8 eV.", "Spin–orbit coupling, which is left out, narrows the least direct gap by 0.11 eV, and may move the onsets by as much.", "The remaining notes are on the crystal's structure and ground state.", "An estimate puts this formula's other structure higher. It rests on a stored DFT result in the DFT code's r²SCAN, shifted by a fit to the scale of the DFT code's r²SCAN+rVV10. Only the shift depends on a structure that a learned potential relaxed."]}, "run_times": {"this_property": ["HSE06 single point with band energies (10 atoms, 32 k-points, bands at 6 k-points): 16 s on 16 vCPUs (Intel Xeon).", "r²SCAN+rVV10 single point with independent-particle optics (10 atoms, 48 k-points, 118 bands, k·p interpolation between the k-points): 86 s on 4 vCPUs (Intel Xeon).", "r²SCAN+rVV10 single point with independent-particle optics (10 atoms, 48 k-points, 1 k-point for the optics, 26 empty bands): 20 s on 4 vCPUs (AMD EPYC).", "Together these used 11 vCPU-minutes."]}}